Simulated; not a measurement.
{"formula": "BaAg2Ga6", "space_group": "Immm", "property": "Bader charges", "method": {"name": "r²SCAN, with Bader's analysis of the density", "program": "our DFT code", "known_error": "In our tests on over 100 crystals, our DFT code's and VASP's mean charges of an element differed by 0.01 e in the median, and by about 0.3 e at most, in perchlorates, where our DFT code's match a calculation with all the electrons."}, "notes": ["A Bader charge is not an oxidation state: in a salt it's usually smaller, and in an alloy it also counts how the atoms share the space.", "Our own script averages the atoms' charges, and gives any maximum of the density on a bond between two like atoms of a non-metal or metalloid to those atoms.", "Electrons between the atoms, as in an electride, count as an atom's unless the density has a maximum there."], "values": {"mean_charges_e": {"Ba": 1.25, "Ag": -0.15, "Ga": -0.16}, "mean_basin_volumes_Å3": {"Ba": 27.1, "Ag": 20.4, "Ga": 20.9}}, "structure": {"cell": {"a": 4.436, "b": 7.482, "c": 11.649}, "sites": [["Ba", "2a", 0, 0, 0], ["Ag", "4j", 0.5, 0, 0.3833], ["Ga", "4h", 0, 0.1662, 0.5], ["Ga", "8l", 0, 0.2993, 0.3004]], "relaxed_in": "r²SCAN", "starting_structure": "a calculated one from the Alexandria database"}, "ground_state": {"method": "r²SCAN", "program": "our DFT code", "energy_above_hull_meV_per_atom": 90, "magnetic_order": "none"}, "run_times": {"this_property": ["Our DFT code, r²SCAN single point with Bader charges (9 atoms, 540 k-points): 39 s on 4 vCPUs (AMD EPYC)."]}}